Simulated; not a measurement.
{"film": "amorphous InGaZnO₄ of low density (5.24 g/cm³)", "defect": "one added H", "method": "Plane-wave PAW DFT in VASP 6.6.1, with the potentials In_d, Ga_d_GW, Zn, O and H, at 450 eV, in a periodic amorphous cell of about 72 metal atoms, made self-consistent at the one k-point (¼, ¼, ¼). Each run begins with a rough one in PBEsol, which in a charged cell gives a BRMIX warning, as it starts from neutral atoms. Every run is a single point at a structure that r²SCAN relaxed in our DFT code, in a cell that a learned potential had quenched. A defect's structure is a minimum from a search about one site. It needn't be the lowest there, nor its charge the stable one. The cell has one defect for about 100 O, and a uniform background cancels any charge. Its O are matched to the perfect film's by the least movement, which also names any vacant site, and a distance from the defect is from the nearest of that site and its H. r²SCAN and LAK are meta-GGAs, and HSE06 is a screened hybrid. A shift is a core electron's binding energy, as XPS sees it, less its element's mean in the perfect cell. An initial-state shift has no hole, and is that of the depth of r²SCAN's 1s level, for the metals too. A shift with the hole comes from the cost in total energy of taking an electron from one atom's O 1s, In 3d, Ga 2p or Zn 2p shell and out of the cell, while the valence electrons relax, without spin, and the atoms and the other core electrons are held. That cost less the 1s level's depth is set against its mean over eight O, or two atoms of that metal, drawn at random from the perfect cell, and the difference is added to the initial-state shift. A defect's cell is aligned with the perfect one on the levels of the half of the atoms that lie furthest from the defect. The atoms described are any hydroxyl's O, the nearest metal to any H on metal and, where electrons are trapped, the nearby metal or pair of metals whose spheres gain most s electrons in r²SCAN. Beside an H, those must also match the metals that hold the electrons in our DFT code. If that leaves no O or no metal, the most changed one is added, which is that within 4 Å whose 1s level the defect moves most, up or down. In, Ga and Zn count as bonded to O within 2.65, 2.35 and 2.5 Å, and to H within 2.45, 2.2 and 2.25, and H to O within 1.3.", "film's_making": "The film is modelled by 8 cubic, periodic and stoichiometric cells of 168 atoms, with no surface and no hydrogen of their own. A learned potential cooled each from a melt, at 10 K/ps from 1,900 to 700 K, in a swollen box that it then released, which left it less dense, with wider voids. r²SCAN relaxed the cells to zero pressure, though a cube keeps a shear stress of about 1 GPa, and aged them: it put a vacancy (neutral, and +2) or a proton at each O, or a hydride beside each metal atom, relaxed, undid that and relaxed again, and kept any form that was over 0.04 eV lower with no O–O or metal–metal bond. A wider search can still find lower ones. A sputtered or ALD film isn't made so, and its structure may differ.", "known_errors": "An initial-state shift can have the wrong sign beside a defect: in our first 450 or so defects, r²SCAN's hole added 0.4 to 1.0 eV at a hydroxyl, and took 0.3 to 1.0 eV from a metal with trapped electrons, 0.2 ± 0.1 from a hydride's metal and 0.1 ± 0.2 from an O beside a vacancy. Beside a charged defect that was alone, with no free carriers, the shifts would be roughly 0.2 eV higher for each positive charge and lower for each negative one, which can be 100% of them, and that isn't added. The few drawn atoms leave the zero of the shifts with a hole unsure by about 0.04 eV, or 8% of a shift of 0.5 eV. In five defects' cells, a cutoff of 600 eV or four k-points moved r²SCAN's shifts by at most 0.01 eV, or 2% of their mean size. Between gases, such shifts were within about 5% of those of PySCF with all electrons, though each metal had only two or three gases. No larger cell was tried, and no second code has repeated a film.", "lab_check": "Against hydroxyls' measured O 1s shifts in eight crystalline hydroxides and oxyhydroxides, r²SCAN's were 14% (0.16 eV) off on average, mostly too small, which passes our bar of 25%. LAK's and HSE06's were 12% off. In amorphous InGaZnO₄, ZnGa₂O₄ and ZnAl₂O₄, seven separations of O 1s from a metal's line, less the same in that metal's own oxide, were 92% (0.23 eV) off in r²SCAN, which misses that bar, though the sources themselves scatter by 0.1 to 0.3 eV. The shifts of metal–metal bonds in GaSe and InSe had the right sign and were 33% too small, but are too few for a test. No shift at a vacancy or a hydride was checked.", "series": "XPS shifts: added H atoms in amorphous InGaZnO₄ of low density (5.24 g/cm³)", "cell": {"name": "cell 3, site 140", "atoms_with_no_defect": "In24 Ga24 Zn24 O96", "side_Å": 13.47, "film's_density_g/cm³": 5.24}, "charge": "−1", "hydrogen_is": "H on metal", "atoms_within_4_Å_of_the_defect_or_described_below,_by_their_numbers_in_this_cell,_xyz_in_Å": "H 168: 0.00 0.00 0.00; Zn 55: -0.63 1.16 -1.12; Zn 49: 1.20 -1.22 0.50; O 118: 0.88 -2.60 -0.86; O 105: 2.80 -0.15 0.82; O 102: 1.76 1.71 -1.60; O 135: -2.63 0.95 -1.11; O 140: 0.55 -0.51 2.95; O 121: -0.29 0.58 -2.98; O 129: -0.53 3.13 -1.17; Zn 70: 2.30 0.54 2.55; Ga 41: 0.96 -2.27 -2.68; In 14: 3.46 1.33 -0.44; O 160: 1.88 -2.67 1.84; Ga 37: 1.61 0.86 -3.28; O 119: 2.11 -0.93 -3.17", "about_this_form": ["This form came from a search for H on metal, which usually isn't the lowest at this charge: in r²SCAN a hydroxyl beside a metal–metal bond is often lower.", "The film doesn't go back once this defect is undone, so its changes include a lasting rearrangement."], "atoms": [{"line": "O 1s of atom 121", "is": "the most changed O within 4 Å", "neighbours_(and_how_many_O_each_metal_has)": "Ga at 1.80 Å (4 O), Ga at 1.94 Å (5 O), Zn at 1.99 Å (3 O)", "from_the_defect_Å": 3.05, "in_the_perfect_film": "Ga at 1.82 Å (4 O), Zn at 1.87 Å (3 O), Ga at 1.98 Å (5 O)", "moved_from_there_Å": 0.19, "initial-state_shift_in_r²SCAN_eV": -0.4, "of_which_the_change_from_the_perfect_film_eV": -0.45, "shift_with_the_hole_eV": {"r²SCAN": -0.26, "LAK": -0.27, "HSE06": -0.29}}, {"line": "Zn 2p of atom 55", "is": "the nearest metal to an H on metal", "neighbours": "O at 1.98, 1.99 and 2.01 Å; H at 1.73 Å; nearest metal Ga at 3.13 Å", "from_the_defect_Å": 1.73, "in_the_perfect_film": "O at 1.85, 1.87 and 1.91 Å; nearest metal Ga at 3.15 Å", "moved_from_there_Å": 0.86, "initial-state_shift_in_r²SCAN_eV": -0.39, "of_which_the_change_from_the_perfect_film_eV": -0.52, "shift_with_the_hole_eV": {"r²SCAN": -0.54, "LAK": -0.56, "HSE06": -0.58}}], "other_atoms_within_4_Å": {"columns": "the atom (and its neighbours), its distance from the defect in Å, its initial-state shift in r²SCAN, and the change in that from the perfect film, in eV", "rows": ["Zn 49 (3 O and 1 H, was 4 O) 1.78 0.05 -0.12", "O 118 (GaZn3) 2.88 0.14 -0.26", "O 105 (InZn2) 2.93 -0.39 -0.36", "O 102 (In2Ga) 2.93 -0.03 -0.21", "O 135 (InGaZn) 3.01 -0.39 -0.42", "O 140 (Ga2Zn) 3.05 0.07 0.02", "O 129 (In2Zn) 3.38 -0.71 -0.39", "Zn 70 (4 O) 3.47 -0.14 -0.01", "Ga 41 (4 O) 3.65 -0.10 -0.16", "In 14 (5 O) 3.73 0.14 -0.22", "O 160 (GaZn2) 3.74 -0.41 -0.17", "Ga 37 (5 O) 3.75 -0.15 -0.15", "O 119 (Ga2Zn) 3.92 0.08 -0.14"]}, "initial-state_shifts_in_r²SCAN_of_the_cell's_96_O": {"mean_change_from_the_perfect_film_of_the_9_within_4_Å_eV": -0.26, "greatest_eV": {"here": 1.12, "at_the_same_sites_in_the_perfect_film": 1.15}, "number_over_+0.8_eV": {"here": 6, "at_the_same_sites_in_the_perfect_film": 4}}, "rough_addition_to_the_shifts_beside_the_defect_if_it_were_alone,_with_no_background_or_free_carriers,_as_a_point_charge_in_the_film's_calculated_static_permittivity_eV": -0.25, "mean_seconds_for_one_hole_on_16_vCPUs,_with_the_last_two_starting_from_r²SCAN's_orbitals": {"the start in PBEsol": 282, "r²SCAN": 467, "LAK": 660, "HSE06": 3008}, "run_times": ["r²SCAN ground state, with core levels and field gradients, in VASP, 2 runs (168 to 169 atoms): 681 to 925 s each on 16 vCPUs (AMD EPYC, Intel Xeon).", "single points with a core hole in r²SCAN, then LAK, then HSE06, in VASP, 2 runs (169 atoms): 3,952 to 4,886 s each on 16 vCPUs (AMD EPYC).", "LAK ground state, with core levels and field gradients, in VASP (169 atoms): 1,004 s on 16 vCPUs (AMD EPYC).", "HSE06 ground state, with core levels and field gradients, in VASP (169 atoms): 4,352 s on 16 vCPUs (AMD EPYC)."]}